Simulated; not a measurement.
{"formula": "Na2Al2O(BO3)2", "space_group": "P-31c", "property": "band gap", "method": {"name": "HSE06, without phonons or spin–orbit coupling, but for the values that name the coupling", "program": "dft"}, "notes": ["HSE06's band edges were sought on its k-mesh, at points where the ground state's bands lie at or near their edges, and where its own levels pointed to a narrower gap. So a place that symmetry doesn't fix is usually taken from those bands, and is only rough.", "Coordinates of k are in the reciprocal axes of the conventional cell."], "values": {"band_gap_eV": 6.1, "gap_type": "indirect", "valence_top_at": "near k = (0.66, −0.32, 0.02)", "conduction_bottom_at": "Γ", "least_direct_gap_eV": 6.14, "least_direct_gap_at": "Γ", "band_gap_with_spin_orbit_eV": 6.1}, "structure": {"cell": {"a": 4.821, "c": 15.237}, "sites": [["Na", "2a", 0, 0, 0.25], ["Na", "2b", 0, 0, 0], ["Al", "4f", "1/3", "2/3", 0.1372], ["B", "4f", "1/3", "2/3", 0.6021], ["O", "2c", "1/3", "2/3", 0.25], ["O", "12i", 0.0394, 0.3923, 0.6022]], "relaxed_in": "r²SCAN", "starting_structure": "a measured one from the Crystallography Open Database"}, "ground_state": {"method": "r²SCAN", "program": "dft", "energy_above_hull_meV_per_atom": 12, "band_gap_eV": 5.03, "magnetic_order": "none"}, "notes_on_the_results": {"notes": ["Spin–orbit coupling doesn't change the gap in r²SCAN on this structure, and so is taken not to change HSE06's."], "on_the_method": {"known_error": "In our tests on 19 crystals other than halides to which it gave over 6 eV, HSE06 missed the measured gap, mostly an edge of absorption, by 0.65 eV on average, and was usually too narrow."}}, "run_times": {"this_property": ["HSE06 single point with band energies (26 atoms, 32 k-points, bands at 1 k-point): 21 s on 16 vCPUs (AMD EPYC).", "r²SCAN+SOC single point with band energies (26 atoms, 48 k-points, with a search for the band edges over many further k-points): 13 s on 16 vCPUs (AMD EPYC).", "Together these used 9.1 vCPU-minutes.", "Of these, the runs added for a study of the band edges with spin–orbit coupling (methods run: r²SCAN+SOC) used 3.5 vCPU-minutes.", "A calculation may also rest on runs that weren't added for it."]}}